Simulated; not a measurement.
{"formula": "SrNi5As3", "space_group": "Cmcm", "property": "plasma frequency and Fermi velocity", "method": {"name": "r²SCAN", "program": "The DFT code and BoltzTraP2 26.3.1", "known_error": "In our tests on 28 metals, its plasma frequencies missed the measured ones by 13% in the median and were mostly too high, most of all in the magnets Fe and FeSn, at 1.7 and 2.6 times the measured."}, "notes": ["BoltzTraP2 interpolated the bands from 2412 irreducible k-points. The sums over the Fermi surface are at 300 K, without spin–orbit coupling. The plasma frequency is Drude's, unscreened. All electrons are taken to have one mean free path λ, which isn't calculated. Correlations that make electrons heavier are left out."], "structure": {"cell": {"a": 3.731, "b": 12.141, "c": 11.845}, "sites": [["Sr", "4c", 0, 0.1649, 0.25], ["Ni", "4a", 0, 0, 0], ["Ni", "8f", 0, 0.1927, 0.5669], ["Ni", "8f", 0, 0.4526, 0.1445], ["As", "4c", 0, 0.8874, 0.25], ["As", "8f", 0, 0.3786, 0.5401]], "relaxed_in": "r²SCAN", "starting_structure": "a calculated one from the Materials Project"}, "values": {"plasma_frequency_eV": 2.57, "rms_fermi_velocity_1e5_m_per_s": 2.75, "resistivity_times_mean_free_path_1e-16_ohm_m2": 22.4, "lowest_plasma_frequency_eV": 2.09, "highest_plasma_frequency_eV": 3.06, "resistivity_times_mean_free_path_along_best_axis_1e-16_ohm_m2": 17.1, "resistivity_times_mean_free_path_along_worst_axis_1e-16_ohm_m2": 31.4}, "ground_state": {"method": "r²SCAN", "program": "dft", "energy_above_hull_meV_per_atom": 0, "magnetic_order": "none"}, "notes_on_the_results": {"notes": ["The plasma frequency is 3.06 eV along a, 2.46 along c and 2.09 along b, with a root mean square of 2.57. On their own k-mesh, these sums have 0.50 states per eV and atom at the Fermi level.", "The resistivity times λ is 17.1 × 10⁻¹⁶ Ω m² along a, 23.0 along c and 31.4 along b, with a harmonic mean of 22.4."]}, "run_times": {"this_property": ["r²SCAN single point with band energies, 13 runs (18 atoms, 192 k-points): from 21 s (bands at 68 k-points) to 79 s (bands at 603 k-points) on 16 vCPUs (AMD EPYC), summing to 11 min.", "BoltzTraP2, band interpolation and Boltzmann transport, 5 runs (18 atoms, 10 bands): from 3 s (68 irreducible k-points) to 28 s (2,412 irreducible k-points) on 4 vCPUs (AMD EPYC), summing to 44 s.", "Together these used 2.9 vCPU-hours."]}}